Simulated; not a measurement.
{"formula": "YSc5In3", "space_group": "P6_3/mcm", "property": "plasma frequency and Fermi velocity", "method": {"name": "r²SCAN", "program": "The DFT code and BoltzTraP2 26.3.1", "known_error": "In our tests on 28 metals, its plasma frequencies missed the measured ones by 13% in the median and were mostly too high, most of all in the magnets Fe and FeSn, at 1.7 and 2.6 times the measured."}, "notes": ["BoltzTraP2 interpolated the bands from 13902 irreducible k-points. The sums over the Fermi surface are at 300 K, without spin–orbit coupling. The plasma frequency is Drude's, unscreened. All electrons are taken to have one mean free path λ, which isn't calculated. Correlations that make electrons heavier are left out.", "These are the figures of the magnetic order that is given, and can change much with that order."], "caution": "The crystal's structure or ground state is in some doubt; see the notes after the results.", "values": {"plasma_frequency_eV": 2.25, "rms_fermi_velocity_1e5_m_per_s": 2.26, "resistivity_times_mean_free_path_1e-16_ohm_m2": 24.6, "lowest_plasma_frequency_eV": 2.01, "highest_plasma_frequency_eV": 2.67, "resistivity_times_mean_free_path_along_best_axis_1e-16_ohm_m2": 17.3, "resistivity_times_mean_free_path_along_worst_axis_1e-16_ohm_m2": 31.1, "spin_polarisation_of_current_percent": 39}, "structure": {"cell": {"a": 8.806, "c": 6.422}, "sites": [["Y", "2b", 0, 0, 0], ["Sc", "4d", "1/3", "2/3", 0], ["Sc", "6g", 0.3389, 0, 0.25], ["In", "6g", 0.6662, 0, 0.25]], "relaxed_in": "r²SCAN", "starting_structure": "a calculated one from the Alexandria database"}, "ground_state": {"method": "r²SCAN", "program": "dft", "energy_above_hull_meV_per_atom": 19, "magnetic_order": "ferromagnetic"}, "notes_on_the_results": {"notes": ["The plasma frequency is 2.01 eV in the ab plane and 2.67 along c, with a root mean square of 2.25.", "The resistivity times λ is 31.1 × 10⁻¹⁶ Ω m² in the ab plane and 17.3 along c, with a harmonic mean of 24.6.", "The mean plasma frequency is 1.88 eV for the majority spin and 1.24 eV for the minority spin, which add in squares. In these sums the two spins have 0.82 and 0.10 states per eV and atom, with root-mean-square velocities of 1.99 and 3.82 × 10⁵ m/s. With one relaxation time, the current's spin polarisation is 39%, in favour of the majority spin.", "The remaining notes are on the crystal's structure and ground state.", "DFT often gives a metal weak moments that the real one lacks, so this one's may not be real."]}, "run_times": {"this_property": ["r²SCAN single point with band energies, 46 runs (18 atoms, 288 k-points, spin-polarised): from 36 s (bands at 30 k-points) to 2.8 min (bands at 660 k-points) on 16 vCPUs, summing to 91 min.", "BoltzTraP2, band interpolation and Boltzmann transport, 6 runs (18 atoms, 24 bands): from 5 s (128 irreducible k-points) to 41 s (1,911 irreducible k-points) on 4 vCPUs (AMD EPYC), summing to 79 s.", "BoltzTraP2, band interpolation and Boltzmann transport, 2 runs (18 atoms, 24 bands): 3.2 min (5,280 irreducible k-points) and 26 min (13,902 irreducible k-points) on 32 vCPUs.", "Together these used 40 vCPU-hours."]}}